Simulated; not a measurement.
{"formula": "C5H7O2Tl", "space_group": "Iba2", "property": "Bader charges", "method": {"name": "r²SCAN+rVV10, with Bader's analysis of the density", "program": "our DFT code", "known_error": "In our tests on over 100 crystals, our DFT code's and VASP's mean charges of an element differed by 0.01 e in the median, and by about 0.3 e at most, in perchlorates, where our DFT code's match a calculation with all the electrons."}, "notes": ["Sites are numbered by element in the order of the structure's list, and are given only where an element's atoms differ by 0.05 e or more.", "A Bader charge is not an oxidation state: in a salt it's usually smaller, and in an alloy it also counts how the atoms share the space.", "Our own script averages the atoms' charges, and gives any maximum of the density on a bond between two like atoms of a non-metal or metalloid to those atoms.", "The values leave out spin–orbit coupling.", "The remaining notes are on the crystal's structure and ground state.", "The gap in r²SCAN+rVV10 is typically 20 to 30% too narrow, by our tests."], "structure": {"cell": {"a": 10.941, "b": 20.308, "c": 5.34}, "sites": [["Tl", "8c", 0.1159, 0.2393, 0], ["H", "8c", 0.0086, 0.4276, 0.4585], ["H", "8c", 0.0136, 0.1075, 0.6442], ["H", "8c", 0.0859, 0.0334, 0.5462], ["H", "8c", 0.1126, 0.3941, 0.2443], ["H", "8c", 0.1496, 0.4684, 0.4063], ["H", "8c", 0.1347, 0.0754, 0.822], ["H", "8c", 0.2238, 0.0439, 0.2373], ["C", "8c", 0.1009, 0.0816, 0.6306], ["C", "8c", 0.1059, 0.4203, 0.4219], ["C", "8c", 0.1595, 0.3777, 0.625], ["C", "8c", 0.1912, 0.123, 0.4869], ["C", "8c", 0.2504, 0.4058, 0.7798], ["O", "8c", 0.1188, 0.3198, 0.6413], ["O", "8c", 0.2088, 0.1809, 0.5683]], "relaxed_in": "r²SCAN+rVV10", "starting_structure": "a measured one from the Crystallography Open Database"}, "values": {"mean_charges_e": {"Tl": 0.79, "H": 0.03, "C": 0.3, "O": -1.24}, "charges_of_unlike_sites_e": {"C1": -0.06, "C2": -0.06, "C3": 0.87, "C4": 0.84, "C5": -0.11}, "mean_basin_volumes_Å3": {"Tl": 29.4, "H": 6.2, "C": 9.0, "O": 15.3}}, "ground_state": {"method": "r²SCAN+rVV10", "program": "our DFT code", "energy_above_hull_meV_per_atom": 131, "magnetic_order": "none"}, "notes_on_the_results": {"notes": ["The remaining notes are on the crystal's structure and ground state.", "Its volume ends 6% smaller than in the measured structure from which it began. The calculation leaves out thermal and zero-point expansion."]}, "run_times": {"this_property": ["Our DFT code, r²SCAN+rVV10 single point with Bader charges (60 atoms, 64 k-points): 46 s on 16 vCPUs (AMD EPYC)."]}}